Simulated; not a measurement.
{"formula": "C10H14CoN8O2", "space_group": "C2/m", "property": "magnetic ground state among collinear orders", "method": {"name": "r²SCAN+rVV10", "program": "dft", "known_error": "On insulators without a U in our tests, it told rightly whether a magnet has a net moment or is an antiferromagnet in 124 of 135, missed measured ordered moments by 0.4 μB on average, and gave an order to 9 of 22 that really have none. Its competing phases and elements may have used any of our builds. Put on one zero, their energies agreed within 0.13 meV per atom in nine of ten, but about one magnetic run in fifty ended in another state."}, "notes": ["The moments are spins alone, and a site's is that within a sphere whose radius is about 0.4 of its atom's shortest bond.", "Without a U, the gap in r²SCAN+rVV10 of a compound with moments on an open d shell can be several times too narrow."], "caution": "Some of these results are doubtful; see the notes after them.", "values": {"magnetic_order": "antiferromagnetic", "kind_of_order_is_decided_in_this_method": true, "net_moment_μB_per_formula_unit": 0.0, "site_moments_μB": {"Co": [2.58, -2.58], "O": [0.03, -0.03]}, "list_of_orders": [{"order": "the ground state's order (spins opposed in all of the Co–Co pairs at 7.33 Å, half at 7.38 Å and none at 8.01 Å)", "energy_meV_per_magnetic_atom": -3.7}, {"order": "spins opposed in all of the Co–Co pairs at 7.33 Å, half at 7.38 Å and all at 8.01 Å", "energy_meV_per_magnetic_atom": -3.7}, {"order": "spins opposed in none of the Co–Co pairs at 7.33 Å, none at 7.38 Å and all at 8.01 Å", "energy_meV_per_magnetic_atom": 0.0}, {"order": "parallel spins", "energy_meV_per_magnetic_atom": 0}]}, "structure": {"cell": {"a": 12.808, "b": 7.33, "c": 8.014, "beta": 111.77}, "sites": [["Co", "2a", 0, 0, 0], ["C", "4i", 0.1796, 0, 0.3518], ["C", "4i", 0.1657, 0, 0.642], ["C", "4i", 0.3544, 0, 0.612], ["C", "8j", 0.1177, 0.3462, 0.9266], ["O", "4i", 0.0749, 0, 0.2796], ["N", "4i", 0.2323, 0, 0.5287], ["N", "4i", 0.3704, 0, 0.1437], ["N", "8j", 0.1091, 0.2011, 0.9806], ["H", "4i", 0.2334, 0, 0.2724], ["H", "4i", 0.2214, 0, 0.7823], ["H", "4i", 0.3895, 0, 0.5072], ["H", "8j", 0.1164, 0.3788, 0.3042], ["H", "8j", 0.1115, 0.1199, 0.615]], "relaxed_in": "r²SCAN+rVV10", "starting_structure": "a measured one from the Crystallography Open Database"}, "ground_state": {"method": "r²SCAN+rVV10", "program": "dft", "energy_above_hull_meV_per_atom": 232}, "notes_on_the_results": {"notes": ["By their coarse meshes of k-points, the list's energies can be several meV off.", "Its volume ends 6% smaller than in the measured structure from which it began. The calculation leaves out thermal and zero-point expansion.", "Spins are opposed in all of the Co–Co pairs at 7.33 Å and in half at 7.38 Å. The spins form alternating (110) layers, 6.2 Å apart. With its spins parallel, the net moment is 3.00 μB per formula unit, which counts the spin outside the spheres too.", "This is the lowest state found from seven collinear starts. The list's distances and energies, per Co, are from rougher runs with fewer k-points, on the structure relaxed from parallel spins. With the full k-points, and relaxed only where that promised a gain, this state lies 3.7 meV per Co below parallel spins. Relaxing this order promised next to no gain, so its structure is the one to which the parallel start relaxed. The list leaves out further states, from +0.1 up.", "Other spin states of Co were relaxed from the one that is given, of a net 3 μB per Co, with any net moment held. They kept its symmetry, so another distortion could lower them. The state of 1 μB lies 431 meV per Co higher."]}}